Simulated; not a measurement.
{"formula": "SiO2", "space_group": "P4_12_12", "property": "large polarons", "method": {"name": "r²SCAN, by Fröhlich's model and Feynman's solution of it, from the band masses, the Born charges and the vibrations at Γ", "program": "dft", "known_error": "In our tests on six simple semiconductors and halides, the electrons' coupling lay within 20% of the value that follows from measurements in five (listed by Devreese, arXiv:cond-mat/0004497) and was half of it in CuCl (whose measured phonon we took from memory), and holes, edges of d or f bands and compounds of Pb, Bi or Po weren't tested."}, "notes": ["Masses are in electron masses, at the polar phonons' energy from each band edge, and α is the Fröhlich coupling. The model leaves out short-range forces, which can trap a carrier whatever its α.", "The remaining notes are on the crystal's structure and ground state.", "A real form can lie above another if it is made at high pressure or temperature. DFT can also misrank two forms, as r²SCAN puts rutile above anatase, and hcp Co above bcc.", "The gap in r²SCAN is typically 20 to 30% too narrow, by our tests."], "caution": "The crystal's structure or ground state is in some doubt; see the notes after the results.", "values": {"electron_frohlich_coupling": 1.73, "electron_polaron_binding_meV": 183, "electron_polaron_mass_m_e": 0.76, "hole_frohlich_coupling": 3.63, "hole_polaron_binding_meV": 396, "hole_polaron_mass_m_e": 6.9, "mean_longitudinal_polar_phonon_meV": 104}, "structure": {"cell": {"a": 4.984, "c": 6.926}, "sites": [["Si", "4a", 0.1982, 0.1982, 0], ["O", "8b", 0.1081, 0.7616, 0.4309]], "relaxed_in": "r²SCAN", "starting_structure": "a measured one from the Crystallography Open Database"}, "ground_state": {"method": "r²SCAN", "program": "dft", "energy_above_hull_meV_per_atom": 7, "magnetic_order": "none"}, "notes_on_the_results": {"notes": ["ε∞ is 2.20 and ε₀ is 3.92, and 1/ε∞ − 1/ε₀, as a mean over directions, is 0.199. The longitudinal polar modes that screen most lie between 66 and 154 meV.", "Electrons, at Γ: the conductivity mass is 0.55, and α uses ⟨√m⟩² = 0.54. Summed over the polar modes, α is 1.73, and with a mean phonon of 104 meV the length √(ħ/2mω) is 8.2 Å. The polaron is bound by 183 meV, and its mass is 0.76.", "Holes, at Γ: the conductivity mass is 3.0, and α uses ⟨√m⟩² = 2.4. Summed over the polar modes, α is 3.63, and with a mean phonon of 104 meV the length √(ħ/2mω) is 3.9 Å. The polaron is bound by 396 meV, and its mass is 6.9. So heavy a carrier, with so short a length, may really be a small polaron, which this model doesn't describe. The band is no ellipsoid, and by a rough estimate its warping could change the polaron's mass by a tenth to a fifth.", "Each band within 0.12 eV of an edge is calculated out to 0.4 Å⁻¹ from it, and interpolated smoothly between the calculated directions. The conductivity mass is from the carriers' mean squared speed in those bands, by Boltzmann's weights. Their kT is set to two fifths of the phonons' energy, so that a parabolic band's current would be carried at that energy.", "For the coupling and the range of masses, a band is taken as a parabola in each direction, which understates α and the polaron's mass where it flattens further out. Where it doesn't reach the phonons' energy, the parabola is fitted where it comes nearest to that, and is rough. In the coupling, a split-off band counts by its Boltzmann factor at 300 K, or is left out if it's over 0.04 eV away and flat in some direction. A polaron's mass is the conductivity mass times the factor that Feynman's whole solution gives for the ellipsoid that best fits its band.", "The remaining notes are on the crystal's structure and ground state.", "The crystal lies 7 meV per atom above another structure of this formula, a measured one (COD 9005017) in space group P3_221."]}, "run_times": {"this_property": ["r²SCAN DFPT Γ-point phonons, permittivity and Born charges with their ground state (12 atoms, 64 k-points, 64-point k-mesh for the density and further k-points of its own for the field's response): 19 s on 16 vCPUs (AMD EPYC).", "r²SCAN single point with band energies (12 atoms, 64 k-points, bands at 49 k-points): 10 s on 4 vCPUs (AMD EPYC).", "Together these used 5.7 vCPU-minutes."]}}